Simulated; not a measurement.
{"formula": "Ti4TaPd3", "space_group": "Pmmm", "property": "orbital make-up of the electronic states", "method": {"name": "r²SCAN, with Löwdin's projections of the states", "program": "our DFT code", "known_error": "In our tests on 61 crystals, our DFT code and VASP agreed within 0.05 eV on a centre and 1 point on a share nine times in ten, but another choice of orbitals often changes a share by 10 to 60% of itself, and typically moves a centre by 0.1 eV, or by 0.3 for an early metal's d and 0.7 for a metal's p."}, "notes": ["Our DFT code projects the states on free atoms' orbitals, made orthogonal by Löwdin's method, and our own script averages over energy, so counts and shares are approximate.", "A shell's centre is the mean energy of the middle 80% of its filled states, over all its element's atoms, and its marks are the means around their 10% and 90% points. Its count includes its share of the bonds, so a formally empty shell has one too.", "Energies are from the Fermi level, and states are counted down to −12 eV, or −17 for Ti 3d and Ta 5d. A shell may have gaps between its marks, so its centre is a mean and needn't be a level. Weight in a distant band can pull a mark far out, and the centre too.", "Densities of states are of both spins, and are converged to about 5%, except beside narrow peaks and in dips. Those at the Fermi level are averaged over about 0.1 eV, so beside a steep edge they take in its tail.", "The rest of the states lies in shells that aren't named, such as most elements' outer s, or in no orbital, as between the atoms. Most metals' empty p shells aren't projected on, so their neighbours' counts and shares take in part of that weight.", "These states are calculated without spin–orbit coupling, which would split Ta 5d.", "The remaining notes are on the crystal's structure and ground state.", "r²SCAN can give a metal moments that are too large, or that the real one lacks, and can choose the wrong order."], "caution": "The crystal's structure or ground state is in some doubt; see the notes after the results.", "structure": {"cell": {"a": 2.993, "b": 3.537, "c": 12.109}, "sites": [["Ti", "2q", 0, 0, 0.1318], ["Ti", "2q", 0, 0, 0.3817], ["Ta", "1f", 0.5, 0.5, 0], ["Pd", "1h", 0.5, 0.5, 0.5], ["Pd", "2t", 0.5, 0.5, 0.2601]], "relaxed_in": "r²SCAN", "starting_structure": "a calculated one from the Alexandria database"}, "values": {"filled_shells": {"Ti 3d": {"electrons_per_atom": 2.8, "centre_eV": -1.72, "lower_mark_eV": -4.6, "upper_mark_eV": -0.2}, "Ta 5d": {"electrons_per_atom": 4.2, "centre_eV": -1.61, "lower_mark_eV": -3.5, "upper_mark_eV": -0.4}, "Pd 4d": {"electrons_per_atom": 9.2, "centre_eV": -3.96, "lower_mark_eV": -5.0, "upper_mark_eV": -2.5}}, "states_at_the_fermi_level_per_eV_per_atom": 0.93, "mean_states_per_eV_per_atom_in_ranges_from_the_fermi_level": {"−1.5 to 0 eV": 0.93, "−0.3 to 0 eV": 0.99, "0 to 0.3 eV": 0.89, "0 to 1.5 eV": 1.14}, "shares_at_the_fermi_level_percent": {"Ti 3d": 64, "Pd 4d": 11, "Ta 5d": 9, "the rest": 16}, "states_at_the_fermi_level_per_eV_per_atom_of_its_element": {"Ti 3d": 1.18, "Ta 5d": 0.69, "Pd 4d": 0.26}}, "ground_state": {"method": "r²SCAN", "program": "our DFT code", "energy_above_hull_meV_per_atom": 55, "magnetic_order": "antiferromagnetic"}, "notes_on_the_results": {"notes": ["Within 1.5 eV of the Fermi level the density of states, per eV and atom and averaged over about 0.1 eV, is highest (1.43) at +0.85 eV. Within 1.5 eV of the Fermi level it is lowest (0.64) at −1.40 eV.", "The remaining notes are on the crystal's structure and ground state.", "The crystal's relaxation began in space group P4/mmm with 8 atoms in the primitive cell, and didn't keep that symmetry.", "The pattern of the opposed spins is in doubt, since the order that was lowest in rougher runs seems to lack a change of structure by which the ground state gained."]}, "run_times": {"this_property": ["Our DFT code, r²SCAN single point with density of states (16 atoms, 180 k-points, 1,320-point k-mesh for the density of states, spin-polarised): 56 s on 16 vCPUs (AMD EPYC)."]}}